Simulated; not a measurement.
{"formula": "SrCaCuO2Br2", "space_group": "I4mm", "property": "relaxed structure and formation energy", "method": {"name": "r²SCAN+U+rVV10 (U = 3 eV on Cu)", "program": "dft", "known_error": "On oxides, oxysalts and halides of mono- and divalent Cu in our tests, each left out of the fit of its elements' energies, it missed measured formation enthalpies by 0.02 eV per atom on average. Its competing phases and elements may have used any of our builds. Put on one zero, their energies agreed within 0.13 meV per atom in nine of ten, but about one magnetic run in fifty ended in another state."}, "notes": ["A learned potential took the relaxation's first steps, and DFT finished it. No distortion of lower symmetry was looked for, except any that an order of spins or orbitals brings, so the crystal may be unstable against one.", "The hull is built from a list of measured and predicted phases of these elements, in the same method. Most of those were relaxed by a learned potential and then loosely by DFT, which in a few left the potential's cell as it was.", "The energies of the metals with a U, and of O₂, F₂ and Cl₂, each have a shift that is fitted to measured formation enthalpies.", "A label such as Br1 counts that element's sites, in the structure's order.", "Our list of phases has no other structure of this formula, so none was compared.", "Its gap is called direct or indirect in the zone of the magnetic cell, which is twice as large as the crystal's primitive cell and folds its bands.", "In our tests on ten oxides and oxychlorides of divalent Cu, the gap in r²SCAN with a U missed measured ones by 0.4 eV on average, and was from 1.0 too narrow to 0.4 too wide.", "r²SCAN+U+rVV10 can choose the wrong magnetic order, or give one to a crystal that really has none."], "caution": "Some of these results are doubtful; see the notes after them.", "structure": {"cell": {"a": 3.916, "c": 17.185}, "sites": [["Sr", "2a", 0, 0, 0], ["Ca", "2a", 0, 0, 0.186], ["Cu", "2a", 0, 0, 0.6006], ["O", "4b", 0, 0.5, 0.0998], ["Br", "2a", 0, 0, 0.4183], ["Br", "2a", 0, 0, 0.7682]], "relaxed_in": "r²SCAN+U+rVV10 (U = 3 eV on Cu)", "before_relaxation": {"source": "a calculated one from the Open Quantum Materials Database", "space_group": "I4mm", "cell": {"a": 3.914, "c": 17.399}, "sites": [["Sr", "2a", 0, 0, 0], ["Ca", "2a", 0, 0, 0.186], ["Cu", "2a", 0, 0, 0.6012], ["O", "4b", 0, 0.5, 0.0997], ["Br", "2a", 0, 0, 0.4183], ["Br", "2a", 0, 0, 0.7672]]}}, "values": {"formation_energy_eV_per_atom": -2.228, "energy_above_hull_meV_per_atom": 3, "band_gap_eV": 1.33, "gap_is_direct": false, "least_direct_gap_eV": 1.89, "density_g_per_cm3": 4.83, "volume_Å3_per_atom": 18.83, "magnetic_order": "antiferromagnetic", "kind_of_order_is_decided_in_this_method": true, "net_moment_μB_per_formula_unit": 0.0, "dimensions_of_bonding": 2, "is_polar": true, "nearest_neighbours_Å": {"Cu–O": 1.96, "Ca–O": 2.46, "Sr–O": 2.6, "Cu–Br": 2.88, "Sr–Br": 3.1}, "neighbours": {"Sr": "4 O at 2.60 Å, 5 Br (4 at 3.10 and 1 at 3.98 Å), 1 Ca at 3.20 Å, 4 Cu at 3.26 Å and 4 Sr at 3.92 Å", "Ca": "4 O at 2.46 Å and 4 Br at 3.11 Å [CaO₄Br₄ square antiprism]", "Cu": "4 O at 1.96 Å, 2 Br at 2.88 and 3.13 Å and 4 Ca at 3.13 Å [CuO₄Br₂ octahedron, uneven bonds]", "O": "2 Cu at 1.96 Å (179° apart), 2 Ca at 2.46 Å and 2 Sr at 2.60 Å", "Br1": "4 Sr at 3.10 Å and 1 Cu at 3.13 Å", "Br2": "1 Cu at 2.88 Å, 4 Ca at 3.11 Å and 1 Sr at 3.98 Å"}, "shortest_distances_of_other_pairs_Å": {"Ca–Ca": 3.92, "Cu–Cu": 3.92}, "lowest_mixture_of_other_formulas": [{"formula": "Sr2CuO2Br2", "space_group": "I4/mmm", "share_of_atoms": 0.5, "formation_energy_eV_per_atom": -2.248, "structure_is_from": "the Materials Project"}, {"formula": "Ca2CuO2Br2", "space_group": "I4/mmm", "share_of_atoms": 0.5, "formation_energy_eV_per_atom": -2.212, "structure_is_from": "the Materials Project"}], "energy_above_that_mixture_meV_per_atom": 3}, "notes_on_the_results": {"notes": ["Through its 4 O and 5 Br, Sr shares faces with 4 Sr, 1 Ca and 4 Cu, and corners with 4 Sr, 8 Ca and 1 Cu. Through its 4 O and 4 Br, Ca shares faces with 1 Sr, 4 Ca and 4 Cu, and corners with 8 Sr and 4 Ca. Through its 4 O and 2 Br, Cu shares faces with 4 Sr and 4 Ca, and corners with 1 Sr and 4 Cu (Cu–O–Cu 179°).", "The strongest bonds, judged by their lengths, form layers, and the shortest contact between those is Br–Br at 3.79 Å.", "The formation energy is relative to fcc Sr (ferromagnetic in r²SCAN+rVV10, unlike the real metal; the moments lower that metal by about 8 meV per Sr atom), fcc Ca, Cu's fitted energy, O₂'s fitted energy and solid Br₂.", "Occupations of the d shells' natural orbitals, out of 1 for each spin, with U = 3 eV on Cu: Cu, majority 1.00 × 3, 0.98, 0.97 and minority 1.00 × 3, 0.98, 0.43.", "The electrons with a U may settle in several states, and this is the lowest that a search found in this cell."]}, "run_times": {"relaxation_and_ground_state": ["The learned potential PET-MAD, first guess at the structure, which DFT may not use (7 atoms): 11 s on 4 vCPUs (AMD EPYC).", "r²SCAN+U+rVV10 single point, 8 runs: from 12 s (7 atoms, 243 k-points, light settings) to 36 s (14 atoms, 100 k-points, spin-polarised, light settings) on 4 vCPUs (Intel Xeon), summing to 2.4 min.", "r²SCAN+U+rVV10 single point, 2 runs (14 atoms, 100 k-points, spin-polarised, light settings): 13 to 14 s each on 16 vCPUs (Intel Xeon).", "r²SCAN+U+rVV10 search for the lowest filling of the orbitals, 2 runs (spin-polarised, light settings): 39 s (7 atoms, 25 k-points) and 48 s (14 atoms, 15 k-points) on 4 vCPUs (Intel Xeon).", "r²SCAN+U+rVV10 relaxation, 3 runs (spin-polarised): from 20 s (7 atoms, 675 k-points, 4 steps) to 41 s (14 atoms, 200 k-points, 4 steps) on 16 vCPUs (Intel Xeon), summing to 96 s.", "r²SCAN+U+rVV10 single point with band energies, 3 runs (14 atoms, 200 k-points, spin-polarised): from 21 s (bands at 17 k-points) to 38 s (bands at 50 k-points) on 16 vCPUs (Intel Xeon), summing to 95 s.", "Together these used 74 vCPU-minutes."]}}